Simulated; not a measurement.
{"formula": "PdSi64", "space_group": "P-43m", "property": "refractive index and optical absorption", "method": {"name": "r²SCAN by independent particles, moved to HSE06's gap, without excitons, local fields, phonons or spin–orbit coupling", "program": "dft", "known_error": "In our tests on 54 crystals with direct gaps over 1.2 eV, it missed the refractive index measured below the gap by 3% on average, while Abbe numbers were about a quarter too high, and absorption near the edge was often only half the measured."}, "notes": ["But for a few atoms, the crystal's cell is nearly 32 copies of a smaller one. The smaller cell's bands and phonon branches are folded into this one's zone, so a gap may be direct, or a state or mode lie at Γ, only by that folding.", "The onsets share the error of HSE06's gap. In our tests on nine compounds of Pd, Pt or Ir without moments, none an oxide, fluoride or chloride, HSE06 missed the measured gap by 0.3 eV on average, either way.", "The remaining notes are on the crystal's structure and ground state.", "In an intermetallic compound, boride, carbide or silicide of a transition metal, the gap in r²SCAN can be too wide as well as too narrow."], "caution": "Some of these results are doubtful; see the notes after them.", "values": {"refractive_index_at_long_wavelengths": 3.4, "electronic_permittivity": 11.6, "refractive_index_at_589_nm": 3.88, "abbe_number": null, "onset_of_direct_absorption_at_1_per_μm_eV": 1.92, "onset_above_band_gap_eV": 0.8, "onset_of_direct_absorption_at_10_per_μm_eV": 3.0, "direct_absorption_at_589_nm_per_μm": 1.2, "efficiency_of_an_ideal_solar_cell_0.5_μm_thick_by_direct_absorption_percent": 13.5}, "structure": {"cell": {"a": 10.911}, "sites": [["Pd", "1a", 0, 0, 0], ["Si", "4e", 0.1301, 0.1301, 0.1301], ["Si", "4e", 0.2533, 0.2533, 0.2533], ["Si", "4e", 0.625, 0.625, 0.625], ["Si", "4e", 0.7499, 0.7499, 0.7499], ["Si", "6f", 0.2519, 0, 0], ["Si", "6g", 0.2501, 0.5, 0.5], ["Si", "12h", 0.2499, 0.5, 0], ["Si", "12i", 0.1253, 0.1253, 0.6248], ["Si", "12i", 0.3758, 0.3758, 0.1246]], "relaxed_in": "r²SCAN", "starting_structure": "a calculated one from the Open Quantum Materials Database"}, "ground_state": {"method": "r²SCAN", "program": "dft", "energy_above_hull_meV_per_atom": 27, "magnetic_order": "none"}, "notes_on_the_results": {"notes": ["Every transition is moved up by 0.39 eV, which makes the least direct gap 1.12 eV, as in HSE06. That is also its band gap.", "The transition across r²SCAN's least direct gap, at Γ, is forbidden or nearly so: its Kane energy 2|p|²/m is under 0.01 eV. The first transition at that point whose mean Kane energy is 1 eV or more lies 1.40 eV higher.", "Direct absorption that is under 1 per μm, but can still matter in a thick piece, begins at the least direct gap of 1.12 eV.", "Up to 8 eV, the mean ε₂, smoothed, has a peak of 44 at 4.5 eV.", "Light of 589 nm lies above the direct gap, so the index there is the real part of a complex one, which we haven't tested and which can change fast with the wavelength. The index rises by 0.4443 from 656 to 486 nm, for an Abbe number of 6.5, which doesn't count, since the crystal absorbs at or near those wavelengths.", "Sunlight (AM1.5G) offers 43.9 mA/cm² above the band gap of 1.12 eV, of which a film 500 nm thick on a mirror, with no reflection at its front, absorbs 18.3. With only the radiative loss of a perfect absorber with that gap, a film's efficiency would be 13.5%."]}, "run_times": {"this_property": ["HSE06 single point with band energies (65 atoms, 4 k-points, bands at 1 k-point): 25 s on 32 vCPUs (AMD EPYC).", "r²SCAN single point with independent-particle optics, 2 runs (65 atoms, 32 k-points): 28 s (1 k-point for the optics, 94 empty bands) and 17 min (253 empty bands) on 16 vCPUs (AMD EPYC).", "Together these used 4.8 vCPU-hours."]}}